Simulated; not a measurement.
{"film": "amorphous InGaZnO₄ of low density (5.24 g/cm³)", "defect": "one H in an oxygen vacancy", "method": "Plane-wave PAW DFT in VASP 6.6.1, with the potentials In_d, Ga_d_GW, Zn, O and H, at 450 eV, in a periodic amorphous cell of about 72 metal atoms, made self-consistent at the one k-point (¼, ¼, ¼). Each run begins with a rough one in PBEsol, which in a charged cell gives a BRMIX warning, as it starts from neutral atoms. Every run is a single point at a structure that r²SCAN relaxed in our DFT code, in a cell that a learned potential had quenched. A defect's structure is a minimum from a search about one site. It needn't be the lowest there, nor its charge the stable one. The cell has one defect for about 100 O, and a uniform background cancels any charge. Its O are matched to the perfect film's by the least movement, which also names any vacant site, and a distance from the defect is from the nearest of that site and its H. r²SCAN and LAK are meta-GGAs, and HSE06 is a screened hybrid. A hyperfine coupling, as ESR or ENDOR sees it, is between the cell's one unpaired electron and a nucleus, with the atoms at rest, scalar relativity and no spin–orbit coupling. It has an isotropic (Fermi contact) part and a dipolar one, and its principal values include both. The core's polarisation is included for O, and left out for the metals. The nuclear g-factors are 5.586 for ¹H, −0.758 for ¹⁷O, 1.231 for ¹¹⁵In, 1.344 for ⁶⁹Ga and 0.350 for ⁶⁷Zn, from PySCF's table. An atom's spin is that within its own sphere, so the atoms' spins add up to less than one, and H's small sphere holds only about 37% of a neutral H atom's. The spread is the share of the atoms over which the spin lies, by the participation ratio of their spins' sizes. The pattern's standard deviation is that in field of all the ESR lines together, resolved splittings included, from the couplings of all the cell's In, Ga and H, taken as those isotopes, over all directions, at a g of 2 and in a much greater field. It isn't one line's width, and where one nucleus gives most of it, ESR may see separate lines. In, Ga and Zn count as bonded to O within 2.65, 2.35 and 2.5 Å, and to H within 2.45, 2.2 and 2.25, and H to O within 1.3.", "film's_making": "The film is modelled by 8 cubic, periodic and stoichiometric cells of 168 atoms, with no surface and no hydrogen of their own. A learned potential cooled each from a melt, at 10 K/ps from 1,900 to 700 K, in a swollen box that it then released, which left it less dense, with wider voids. r²SCAN relaxed the cells to zero pressure, though a cube keeps a shear stress of about 1 GPa, and aged them: it put a vacancy (neutral, and +2) or a proton at each O, or a hydride beside each metal atom, relaxed, undid that and relaxed again, and kept any form that was over 0.04 eV lower with no O–O or metal–metal bond. A wider search can still find lower ones. A sputtered or ALD film isn't made so, and its structure may differ.", "known_errors": "Such a form is almost never the stable one, and many sites have none. Of about 2,100, 99% lay over the mean of the two neighbouring charges in HSE06, and a neutral H atom by 1.7 to 3.2 eV. In eight small radicals in r²SCAN, each element's largest principal values were on average within 3% of those of PySCF with all electrons. In another, whose spin lies in a p orbital of O, r²SCAN's isotropic part there was 50% too large, and HSE06's 4%. At a Zn with spin in its d shell, the core's term that is left out can exceed the isotropic coupling. In six defects' cells in r²SCAN, four k-points moved the largest isotropic coupling by at most 3%, though in three the gap closed, so a larger cell, which wasn't tried, might not hold the electron so. LAK's and HSE06's values are at r²SCAN's structure, and would differ at their own. No second code has repeated a film.", "lab_check": "Against the largest principal values at ten nuclei, of interstitial Zn in ZnSe, H in CaF₂, muonium in MgO and the radicals ZnH, GaO and InO, HSE06's median miss was 5%, with eight within 30%, which passes our bars of 15% and three quarters. r²SCAN's was 5%, and LAK's 6%. But the only Ga and In among them, in GaO and InO, were 46 and 68% too small in HSE06, 30 and 44% in r²SCAN, and 10 and 12% in LAK. We found no measured coupling of a vacancy, or in a film.", "series": "Hyperfine couplings: single H atoms in oxygen vacancies in amorphous InGaZnO₄ of low density (5.24 g/cm³)", "cell": {"name": "cell 6, site 162", "atoms_with_no_defect": "In24 Ga24 Zn24 O96", "side_Å": 13.49, "film's_density_g/cm³": 5.24}, "charge": "0", "hydrogen_is": "H on metal", "metals_about_the_vacant_site_in_the_perfect_film": "InZn2", "about_this_form": ["This form is a minimum in r²SCAN, but not in HSE06. Relaxing it in HSE06 in our DFT code led to another structure, with a move of 1.0 Å and a formation energy about 0.2 eV lower. All values here, HSE06's included, are at r²SCAN's structure.", "A wider search in r²SCAN has since found a lower form at this site and charge."], "electrons": "one more than O²⁻, OH⁻, H⁻ and H₂ need", "spin's_spread": {"r²SCAN": 0.043, "LAK": 0.043, "HSE06": 0.038}, "atom_with_the_most_spin_in_its_sphere": {"r²SCAN": "Ga 31", "LAK": "Zn 53", "HSE06": "Ga 31"}, "nuclei,_which_are_any_H_and_the_atoms_with_the_most_spin_or_contact_density": [{"nucleus": "¹H of atom 167", "neighbours_(and_how_many_O_each_metal_has)": "Zn at 1.68 Å (2 O), In at 1.90 Å (4 O); nearest O at 2.78 and 2.80 Å", "spin_in_s,_p_and_d": {"r²SCAN": "0.012 0.001 0.000", "LAK": "0.011 0.001 0.000", "HSE06": "0.010 0.001 0.000"}, "isotropic_coupling_MHz": {"r²SCAN": 48.0, "LAK": 44.1, "HSE06": 40.5}, "principal_values_MHz": {"r²SCAN": [43.3, 45.2, 55.4], "LAK": [39.2, 41.3, 51.7], "HSE06": [35.7, 37.5, 48.4]}}, {"nucleus": "⁶⁹Ga of atom 31", "neighbours": "O at 1.81, 1.81 and 1.88 Å; nearest metal Zn at 2.54 Å", "from_the_defect_Å": 3.49, "in_the_perfect_film": "O at 1.80, 1.80, 1.82 and 1.92 Å; nearest metal Ga at 2.90 Å", "moved_from_there_Å": 0.62, "spin_in_s,_p_and_d": {"r²SCAN": "0.046 0.099 0.019", "LAK": "0.047 0.099 0.018", "HSE06": "0.051 0.107 0.020"}, "isotropic_coupling_MHz": {"r²SCAN": 832, "LAK": 851, "HSE06": 911}, "principal_values_MHz": {"r²SCAN": [760, 764, 971], "LAK": [776, 778, 998], "HSE06": [837, 839, 1058]}}, {"nucleus": "⁶⁷Zn of atom 53", "neighbours": "O at 1.88 and 2.19 Å; H at 1.68 Å; nearest metal Ga at 2.54 Å", "from_the_defect_Å": 1.68, "in_the_perfect_film": "O at 1.89, 1.93, 1.96 and 2.11 Å; nearest metal Ga at 2.93 Å", "moved_from_there_Å": 1.23, "spin_in_s,_p_and_d": {"r²SCAN": "0.073 0.080 0.006", "LAK": "0.077 0.085 0.003", "HSE06": "0.078 0.083 0.005"}, "isotropic_coupling_MHz": {"r²SCAN": 330, "LAK": 333, "HSE06": 342}, "principal_values_MHz": {"r²SCAN": [314, 318, 357], "LAK": [317, 320, 361], "HSE06": [326, 329, 370]}}, {"nucleus": "¹⁷O of atom 101", "neighbours_(and_how_many_O_each_metal_has)": "Ga at 1.81 Å (3 O), Ga at 1.83 Å (4 O), Zn at 2.24 Å (5 O)", "from_the_defect_Å": 3.34, "in_the_perfect_film": "Ga at 1.80 Å (4 O), Ga at 1.84 Å (4 O), Zn at 2.14 Å (5 O)", "moved_from_there_Å": 0.23, "spin_in_s,_p_and_d": {"r²SCAN": "0.004 0.090 0.000", "LAK": "0.004 0.092 0.000", "HSE06": "0.004 0.086 0.000"}, "isotropic_coupling_MHz": {"r²SCAN": -32.2, "HSE06": -29.1}, "principal_values_MHz": {"r²SCAN": [-13.8, -14.6, -68.1], "LAK": [-19.3, -20.0, -70.8], "HSE06": [-11.4, -12.2, -63.8]}}, {"nucleus": "¹⁷O of atom 137", "neighbours_(and_how_many_O_each_metal_has)": "Ga at 1.81 Å (3 O), Ga at 1.94 Å (5 O), In at 2.11 Å (5 O)", "from_the_defect_Å": 4.58, "in_the_perfect_film": "Ga at 1.80 Å (4 O), Zn at 1.93 Å (4 O), In at 2.17 Å (6 O)", "moved_from_there_Å": 1.09, "spin_in_s,_p_and_d": {"r²SCAN": "0.003 0.056 0.000", "LAK": "0.004 0.056 0.000", "HSE06": "0.004 0.053 0.000"}, "isotropic_coupling_MHz": {"r²SCAN": -28.1, "LAK": -31.8, "HSE06": -28.0}, "principal_values_MHz": {"r²SCAN": [-16.6, -16.9, -50.7], "LAK": [-21.0, -21.3, -53.2], "HSE06": [-16.9, -17.3, -49.6]}}, {"nucleus": "¹¹⁵In of atom 1", "neighbours": "O at 2.06, 2.07, 2.21 and 2.45 Å; H at 1.90 Å; nearest metal Zn at 2.80 Å", "from_the_defect_Å": 1.9, "in_the_perfect_film": "O at 2.08, 2.08, 2.15, 2.21 and 2.31 Å; nearest metal In at 3.00 Å", "moved_from_there_Å": 0.45, "spin_in_s,_p_and_d": {"r²SCAN": "0.012 0.013 0.003", "LAK": "0.012 0.014 0.002", "HSE06": "0.012 0.012 0.003"}, "isotropic_coupling_MHz": {"r²SCAN": 355, "LAK": 323, "HSE06": 330}, "principal_values_MHz": {"r²SCAN": [341, 343, 383], "LAK": [309, 310, 350], "HSE06": [316, 318, 357]}}, {"nucleus": "⁶⁹Ga of atom 35", "neighbours": "O at 1.84, 1.86, 1.87 and 1.89 Å; nearest metal Ga at 3.07 Å", "from_the_defect_Å": 6.39, "in_the_perfect_film": "O at 1.87, 1.88, 1.90, 1.97 and 2.22 Å; nearest metal Ga at 2.90 Å", "moved_from_there_Å": 0.55, "spin_in_s,_p_and_d": {"r²SCAN": "0.002 0.001 0.001", "LAK": "0.002 0.002 0.001", "HSE06": "0.002 0.001 0.001"}, "isotropic_coupling_MHz": {"LAK": 33.9, "HSE06": 32.2}, "principal_values_MHz": {"r²SCAN": [35.2, 35.7, 39.4], "LAK": [32.2, 32.7, 36.8], "HSE06": [30.6, 31.1, 34.8]}}], "ESR_pattern's_standard_deviation_mT": {"whole": {"r²SCAN": 49.7, "LAK": 47.9, "HSE06": 50.1}, "without_the_nucleus_that_adds_most": {"r²SCAN": 33.8, "LAK": 33.5, "HSE06": 34.2}}, "run_times": ["r²SCAN single point with spin, and hyperfine couplings, in VASP (168 atoms): 2,895 s on 16 vCPUs (AMD EPYC).", "LAK single point with spin, and hyperfine couplings, in VASP (168 atoms): 2,293 s on 16 vCPUs (AMD EPYC).", "HSE06 single point with spin, and hyperfine couplings, in VASP (168 atoms): 3,840 s on 32 vCPUs (AMD EPYC)."]}